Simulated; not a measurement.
{"material": "amorphous B₇₂N₁₄C₇H₇ at 2.452 g/cm³", "family": "covalent amorphous films", "design": {"base": "B", "second": "H", "second_percent": 7, "third": "N", "third_percent": 14, "fourth": "C", "fourth_percent": 7, "packing": 90}, "nominal_atomic_percent": {"B": 72.0, "C": 7.0, "H": 7.0, "N": 14.0}, "method": "One cell of this glass, which learned potentials quenched from the melt and DFT then relaxed. One cell's values scatter about the glass's. Springs hindered gas molecules from forming while it was hot, and where there is Si they also hinder any O from bonding to C or H. The density is an input. So fast a quench leaves far more dangling bonds than a real film has, and the composition may really crystallise or unmix. VASP then calculated the cells in r²SCAN+rVV10 at one k-point, without spin. A cell counts as relaxed if no force is over 0.15 eV/Å. A learned potential proposes how the ions follow a strain or a field, and directions in which it slides are pinned. That can leave one cell's modulus a fifth too high. The moduli are Voigt's averages, an upper bound. Neighbours are counted within 0.4 Å of the sum of their covalent radii but not across four-membered rings, and their means are over the atoms other than hydrogen. The mean bond length averages each kind of bond's median, and leaves out bonds to hydrogen. The formation energy is from the elements' crystals and molecules, whose runs had their own cutoff and k-meshes, with no correction. The electrons' responses are plain r²SCAN's. The spectrum is of independent electrons on a finer mesh, with the empty bands raised by HSE06's shift. The index is at 633 nm, from ε∞ in a finite field, with that spectrum's dispersion. A defect's absorption can pull a cell's index below √ε∞.", "check_against_measurements": {"summary": "Against measurements on deposited films, at their measured densities, this method's mean error, and its root-mean-square error in a change, were: Young's modulus 15% high and 31% (9 cases, and 4 with no value); index 31% high and 76% (10 cases, and 7 with no value); dielectric constant κ 4% low and 23% (13 cases, and 1 with no value). Over amorphous materials of all sorts, they were 1% high and 2% for 50 bond lengths, and 1% high and 13% for 53 coordination numbers. The index did no better than predicting no change. No formation energy or thermal conductivity was compared.", "properties": {"Young's modulus": {"bar": "missed, with an error in a change of 31%, against a bar of 22% and 143% for predicting no change", "least_change_taken_as_resolved": "37%"}, "dielectric constant κ": {"bar": "missed, with an error in a change of 23%, against a bar of 15% and 40% for predicting no change", "least_change_taken_as_resolved": "27%"}, "mean bond length": {"bar": "missed, with an error in a change of 2.7% among films, against a bar of 2% and 22% for predicting no change", "least_change_taken_as_resolved": "4%"}, "mean coordination number": {"bar": "missed, with an error in a change of 13% (15% among films), against a bar of 10% and 69% for predicting no change", "least_change_taken_as_resolved": "17%"}}, "failed": {"refractive index": "an error in a change of 76%, against a bar of 3.5% and 18% for predicting no change"}}, "atoms_in_the_cell": {"B": 76, "C": 7, "H": 7, "N": 15}, "density_g_per_cm3": 2.452, "youngs_modulus_gpa": 320.202, "mean_coordination": 4.898, "mean_bond_length_angstrom": 1.71, "formation_energy_ev_per_atom": -0.002, "pressure_gpa": 2.359, "bulk_modulus_gpa": 180.576, "shear_modulus_gpa": 132.923, "hse06_gap_between_levels_at_gamma_ev": 0.834, "failures": ["It gave no response to a field. The electrons didn't reach self-consistency."], "structure_from_the_learned_potential": {"cubic_cell_side_angstrom": 9.127, "positions_angstrom": {"B": [[6.101, 7.732, 9.055], [1.82, 8.389, 3.2], [2.664, 7.004, 2.401], [4.63, 5.084, 1.874], [7.243, 0.75, 3.959], [2.189, 1.919, 5.066], [2.972, 0.427, 2.272], [7.261, 1.934, 8.232], [3.164, 8.279, 5.503], [3.955, 2.413, 2.765], [1.192, 0.431, 5.525], [5.529, 4.996, 8.553], [4.105, 7.578, 6.945], [2.34, 0.394, 0.52], [7.752, 8.738, 5.813], [5.136, 2.709, 5.996], [8.602, 7.98, 7.999], [8.733, 2.943, 3.089], [1.927, 3.722, 5.167], [4.504, 3.178, 4.293], [4.926, 6.146, 5.168], [1.413, 1.327, 8.408], [8.923, 6.197, 2.986], [2.947, 6.308, 0.466], [0.628, 2.878, 8.827], [2.298, 0.953, 6.748], [2.906, 6.533, 6.269], [8.443, 1.803, 0.362], [3.252, 1.218, 8.273], [8.801, 3.348, 4.787], [8.314, 5.072, 5.068], [9.012, 1.436, 1.987], [0.163, 8.637, 2.475], [7.434, 3.966, 3.819], [3.74, 8.656, 8.698], [5.339, 1.191, 6.741], [3.424, 3.051, 5.669], [0.721, 0.188, 7.285], [6.703, 3.883, 6.656], [4.55, 0.401, 1.477], [7.651, 8.272, 0.217], [3.575, 6.094, 7.972], [6.931, 8.711, 7.92], [0.873, 6.984, 5.235], [3.741, 4.145, 2.956], [5.688, 7.826, 4.79], [7.956, 0.317, 1.245], [2.404, 1.707, 3.282], [6.54, 5.191, 4.735], [7.996, 4.252, 2.167], [1.508, 3.802, 0.916], [2.395, 3.187, 2.358], [1.529, 5.656, 2.446], [6.083, 3.445, 4.732], [3.337, 4.507, 4.605], [1.249, 2.937, 3.818], [3.711, 8.212, 2.976], [6.417, 4.725, 1.819], [8.378, 2.152, 5.929], [7.42, 6.63, 0.381], [7.411, 2.369, 4.402], [2.227, 7.893, 9.02], [1.064, 7.593, 7.826], [1.415, 0.709, 2.165], [6.678, 6.562, 6.91], [9.018, 3.107, 1.346], [3.911, 0.215, 6.982], [5.777, 6.153, 2.524], [2.383, 2.771, 9.112], [7.638, 5.916, 1.831], [4.297, 6.978, 1.65], [4.018, 3.518, 7.289], [1.184, 6.761, 0.477], [5.065, 2.767, 0.517], [0.91, 7.194, 2.171], [2.082, 4.46, 3.477]], "C": [[4.846, 8.227, 0.656], [1.378, 6.574, 6.657], [8.894, 3.743, 7.818], [5.92, 6.417, 4.012], [8.036, 0.33, 2.746], [8.869, 0.666, 6.066], [1.685, 5.336, 0.866]], "H": [[6.275, 4.167, 7.848], [1.41, 4.279, 6.038], [6.118, 2.462, 8.992], [0.971, 5.623, 6.956], [0.332, 4.172, 7.013], [8.444, 4.559, 8.393], [4.442, 0.362, 4.42]], "N": [[5.379, 7.115, 6.212], [4.283, 4.887, 7.732], [1.693, 8.271, 4.765], [9.031, 6.239, 4.48], [6.73, 8.875, 4.851], [5.391, 4.275, 0.782], [4.829, 1.823, 1.653], [3.602, 5.755, 5.263], [3.779, 2.63, 8.549], [7.196, 5.26, 6.149], [6.458, 0.904, 7.568], [6.364, 6.268, 8.449], [7.616, 7.741, 6.874], [4.264, 8.477, 4.379], [7.802, 2.932, 7.18]]}}, "structure_relaxed_by_dft": {"cubic_cell_side_angstrom": 9.127, "positions_angstrom": {"B": [[6.116, 7.67, 9.12], [1.716, 8.449, 3.165], [2.576, 7.129, 1.969], [4.675, 5.083, 1.891], [7.211, 0.742, 4.019], [2.198, 2.002, 5.082], [2.913, 0.41, 2.303], [7.329, 1.872, 8.195], [3.184, 8.263, 5.447], [3.939, 2.403, 2.769], [1.2, 0.426, 5.543], [5.575, 4.966, 8.58], [4.089, 7.605, 6.891], [2.347, 0.359, 0.538], [7.769, 8.712, 5.854], [5.234, 2.727, 6.046], [8.634, 7.851, 8.068], [8.749, 2.952, 3.086], [1.927, 3.821, 5.139], [4.467, 3.177, 4.326], [4.986, 6.123, 5.215], [1.428, 1.338, 8.461], [8.954, 6.094, 2.958], [2.926, 6.278, 0.448], [0.61, 2.875, 8.836], [2.296, 0.931, 6.754], [2.941, 6.573, 6.229], [8.421, 1.798, 0.375], [3.257, 1.208, 8.269], [8.856, 3.328, 4.781], [8.325, 5.046, 5.088], [8.957, 1.5, 2.057], [0.144, 8.739, 2.499], [7.42, 3.949, 3.775], [3.704, 8.611, 8.719], [5.35, 1.163, 6.768], [3.421, 3.123, 5.72], [0.736, 0.204, 7.326], [6.653, 3.829, 6.725], [4.521, 0.382, 1.478], [7.665, 8.265, 0.248], [3.588, 6.068, 8.0], [6.979, 8.698, 7.943], [0.885, 6.982, 5.228], [3.764, 4.167, 2.958], [5.703, 7.81, 4.801], [7.935, 0.315, 1.305], [2.38, 1.771, 3.243], [6.534, 5.174, 4.714], [8.057, 4.341, 2.207], [1.461, 3.82, 0.887], [2.416, 3.246, 2.335], [1.492, 5.721, 2.343], [6.094, 3.329, 4.67], [3.362, 4.537, 4.601], [1.273, 3.014, 3.793], [3.777, 8.177, 2.873], [6.439, 4.726, 1.836], [8.405, 2.147, 5.941], [7.513, 6.59, 0.347], [7.412, 2.356, 4.413], [2.089, 7.83, 0.268], [1.128, 7.62, 7.848], [1.377, 0.795, 2.236], [6.673, 6.542, 6.929], [9.007, 3.132, 1.325], [3.907, 0.216, 7.004], [5.793, 6.151, 2.548], [2.375, 2.806, 9.095], [7.644, 5.974, 1.843], [4.328, 6.944, 1.665], [4.007, 3.555, 7.308], [0.755, 6.685, 0.173], [5.074, 2.747, 0.538], [0.801, 7.242, 2.048], [2.115, 4.553, 3.413]], "C": [[4.831, 8.175, 0.644], [1.418, 6.602, 6.653], [8.897, 3.733, 7.809], [6.005, 6.422, 4.013], [7.982, 0.386, 2.795], [8.884, 0.639, 6.077], [1.531, 5.379, 0.742]], "H": [[6.351, 4.114, 7.961], [1.373, 4.403, 5.96], [6.092, 2.416, 9.034], [1.021, 5.643, 6.956], [0.349, 4.169, 7.016], [8.435, 4.547, 8.376], [4.442, 0.332, 4.329]], "N": [[5.391, 7.115, 6.233], [4.367, 4.9, 7.724], [1.722, 8.283, 4.742], [9.052, 6.212, 4.486], [6.722, 8.867, 4.917], [5.427, 4.261, 0.803], [4.804, 1.796, 1.685], [3.649, 5.785, 5.238], [3.791, 2.63, 8.584], [7.158, 5.199, 6.148], [6.499, 0.852, 7.576], [6.39, 6.243, 8.464], [7.645, 7.694, 6.918], [4.278, 8.442, 4.321], [7.81, 2.905, 7.179]]}}, "run_times": ["melt and quenches on learned NEPs in LAMMPS, and an anneal on PET-MAD-S 1.6, 6 runs (103 to 108 atoms): 5,021 to 6,035 s each on 4 vCPUs (AMD EPYC).", "r²SCAN+rVV10 relaxation in VASP, 6 runs (103 to 108 atoms): 412 to 808 s each on 16 vCPUs (AMD EPYC, Intel Xeon).", "r²SCAN response to a field in VASP, 2 runs (104 to 105 atoms): 471 to 995 s each on 16 vCPUs (AMD EPYC).", "r²SCAN+rVV10 force constants in VASP, 2 runs (104 to 105 atoms): 566 to 919 s each on 16 vCPUs (AMD EPYC).", "r²SCAN+rVV10 elastic constants in VASP, 6 runs (103 to 108 atoms): 461 to 1,312 s each on 16 vCPUs (AMD EPYC, Intel Xeon).", "HSE06 levels in VASP, 4 runs (104 to 108 atoms): 33 to 73 s each on 16 vCPUs (AMD EPYC, Intel Xeon).", "r²SCAN optical spectrum in VASP, 4 runs (104 to 108 atoms): 160 to 363 s each on 16 vCPUs (AMD EPYC, Intel Xeon).", "r²SCAN response to a field in VASP, with no result, 2 runs: 2,317 to 2,466 s each on 16 vCPUs (AMD EPYC, Intel Xeon)."]}